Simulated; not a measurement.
{"formula": "SrMg3In2", "space_group": "C2/m", "property": "plasma frequency and Fermi velocity", "method": {"name": "r²SCAN", "program": "The DFT code and BoltzTraP2 26.3.1", "known_error": "In our tests on 28 metals, its plasma frequencies missed the measured ones by 13% in the median and were mostly too high, most of all in the magnets Fe and FeSn, at 1.7 and 2.6 times the measured."}, "notes": ["BoltzTraP2 interpolated the bands from 1376 irreducible k-points. The sums over the Fermi surface are at 300 K, without spin–orbit coupling. The plasma frequency is Drude's, unscreened. All electrons are taken to have one mean free path λ, which isn't calculated. Correlations that make electrons heavier are left out."], "values": {"plasma_frequency_eV": 3.82, "rms_fermi_velocity_1e5_m_per_s": 6.37, "resistivity_times_mean_free_path_1e-16_ohm_m2": 22.9, "lowest_plasma_frequency_eV": 2.8, "highest_plasma_frequency_eV": 4.48, "resistivity_times_mean_free_path_along_best_axis_1e-16_ohm_m2": 16.7, "resistivity_times_mean_free_path_along_worst_axis_1e-16_ohm_m2": 36.2}, "structure": {"cell": {"a": 17.156, "b": 4.739, "c": 8.996, "beta": 115.5}, "sites": [["Sr", "4i", 0.1485, 0, 0.0639], ["Mg", "4i", 0.0406, 0, 0.3714], ["Mg", "4i", 0.3144, 0, 0.5389], ["Mg", "4i", 0.4061, 0, 0.3175], ["In", "4i", 0.195, 0, 0.701], ["In", "4i", 0.4767, 0, 0.8322]], "relaxed_in": "r²SCAN", "starting_structure": "a calculated one from the Alexandria database"}, "ground_state": {"method": "r²SCAN", "program": "dft", "energy_above_hull_meV_per_atom": 18, "magnetic_order": "none"}, "notes_on_the_results": {"notes": ["The plasma frequency is 4.48 eV along b, 3.97 at 8° from a and 2.80 at 8° from the normal to the ab plane, with a root mean square of 3.82. On their own k-mesh, these sums have 0.38 states per eV and atom at the Fermi level.", "The resistivity times λ is 16.7 × 10⁻¹⁶ Ω m² along b, 23.0 at 9° from a and 36.2 at 9° from the normal to the ab plane, with a harmonic mean of 22.9."]}, "run_times": {"this_property": ["r²SCAN single point with band energies, 7 runs (12 atoms, 144 k-points): from 13 s (bands at 72 k-points) to 51 s (bands at 1,376 k-points) on 16 vCPUs (AMD EPYC), summing to 3.1 min.", "BoltzTraP2, band interpolation and Boltzmann transport, 4 runs (12 atoms, 7 bands): from 4 s (72 irreducible k-points) to 11 s (1,376 irreducible k-points) on 4 vCPUs (AMD EPYC), summing to 28 s.", "Together these used 52 vCPU-minutes."]}}